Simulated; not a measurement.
{"formula": "Co2Al5", "space_group": "P6_3/mmc", "property": "the elastic constants, and the bulk, shear and Young's moduli, in a hybrid", "method": {"name": "small strains in a hybrid, starting from the crystal as relaxed in B3LYP", "program": "dft", "run_in": "B3LYP", "as_run": ["The DFT code strained the relaxed crystal in B3LYP. Its stresses are corrected for a coarse k-mesh by runs of r²SCAN. r²SCAN has next to no gap there, so a second coarse mesh checks that correction. With unscreened exchange a metal's shear constants may be further off."], "in_general": "The crystal is strained slightly along each independent direction, in the hybrid that relaxed it and its own magnetic order. Each cell's atoms are relaxed on a coarse k-mesh, and r²SCAN's change of stress on a fine one corrects for that, except in a magnetic or correlated insulator, or where a strain nearly closes r²SCAN's gap. The moduli are Hill's means at 0 K. The DFT code relaxes the crystal and each strained cell's atoms, and gives the stresses. Our own scripts combine them and fit the constants.", "caveats": ["Those differ slightly, which adds to the error of any difference between the runs, and can by itself fail a check."]}, "caution": "Some of these results are doubtful; see the notes after them.", "structure": {"cell": {"a": 7.652, "c": 7.578}, "sites": [["Co", "2c", "1/3", "2/3", 0.25], ["Co", "6h", 0.8696, 0.7392, 0.25], ["Al", "2a", 0, 0, 0], ["Al", "6h", 0.532, 0.064, 0.25], ["Al", "12k", 0.1939, 0.3878, 0.0611]], "relaxed_in": "B3LYP", "starting_structure": "a measured one from the Crystallography Open Database"}, "values": {"bulk_modulus_in_GPa": 128, "shear_modulus_in_GPa": 86, "Young's_modulus_in_GPa": 211}, "notes_on_the_results": {"notes": ["The DFT code strained the relaxed crystal in B3LYP. Its stresses are corrected for a coarse k-mesh by runs of r²SCAN. r²SCAN has next to no gap there, so a second coarse mesh checks that correction. With unscreened exchange a metal's shear constants may be further off.", "Elastic constants in GPa (atoms relaxed under strains of about 2%, x along a and y in the plane of a and b): C₁₁ = 239, C₁₂ = 84.4, C₁₃ = 57.9, C₃₃ = 270, C₄₄ = 86.9.", "A polycrystal, by Hill's mean: bulk modulus 128 GPa, shear modulus 86.3 GPa, Young's modulus 211 GPa, Poisson's ratio 0.22.", "With 64 k-points on the coarse mesh in place of 27, the bulk and shear moduli are 128 and 84.8 GPa, and single strains' stiffnesses move by up to 5%.", "Held at B3LYP's lattice and not its own, and with its atoms relaxed, r²SCAN gives a bulk modulus of 128 GPa and a shear modulus of 90.0 GPa."], "on_the_method": {"caveats": ["With 64 k-points on the coarse mesh in place of 27, the bulk and shear moduli are 128 and 84.8 GPa, and single strains' stiffnesses move by up to 5%."]}}, "run_times": {"this_calculation": ["r²SCAN relaxation in a fixed cell for the elastic constants, 5 runs (28 atoms, 8×8×8 k-mesh): from 46 s (4 steps) to 5.6 min (5 steps) on 16 vCPUs, summing to 11 min.", "B3LYP relaxation in a fixed cell for the elastic constants, 4 runs (28 atoms, 3×3×3 k-mesh): from 3.6 min (6 steps) to 15 min (5 steps) on 16 vCPUs (AMD EPYC), summing to 29 min.", "r²SCAN single point for the elastic constants, 6 runs (28 atoms): from 17 s to 34 s (both of those: 4×4×4 k-mesh) on 4 vCPUs (Intel Xeon), summing to 2.4 min.", "r²SCAN single point for the elastic constants, 2 runs (28 atoms, 4×4×4 k-mesh): 17 s each on 16 vCPUs (Intel Xeon).", "r²SCAN single point for the elastic constants, 4 runs (28 atoms, 8×8×8 k-mesh): 12 to 76 s each on 16 vCPUs, summing to 2.9 min.", "B3LYP single point for the elastic constants, 2 runs (28 atoms, 4×4×4 k-mesh): 2.0 to 2.2 min each on 16 vCPUs (AMD EPYC).", "B3LYP single point for the elastic constants, 2 runs (28 atoms, 4×4×4 k-mesh): 2.1 to 2.3 min each on 32 vCPUs (AMD EPYC).", "Together these used 15 vCPU-hours."]}}